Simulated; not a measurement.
{"formula": "TlCuZrSe3", "space_group": "Cmcm", "property": "band gap", "method": {"name": "HSE06, without phonons or spin–orbit coupling, but for the values that name the coupling", "program": "dft", "known_error": "In our tests on nine compounds of Cu with an early transition metal, HSE06 was usually too wide, by 0.3 eV on average, and in two such oxides of Ag it was within 0.25."}, "notes": ["The change that spin–orbit coupling makes to the gap is from HSE06 made self-consistent with it.", "Coordinates of k are in the reciprocal axes of the conventional cell."], "structure": {"cell": {"a": 3.872, "b": 14.686, "c": 10.185}, "sites": [["Tl", "4c", 0, 0.2509, 0.25], ["Cu", "4c", 0, 0.5356, 0.25], ["Zr", "4a", 0, 0, 0], ["Se", "4c", 0, 0.9341, 0.25], ["Se", "8f", 0, 0.3749, 0.552]], "relaxed_in": "r²SCAN", "starting_structure": "a calculated one from the Materials Project"}, "values": {"band_gap_eV": 1.05, "gap_type": "indirect", "valence_top_at": "zone-boundary point k = (0, 1, 0)", "conduction_bottom_at": "Γ", "least_direct_gap_eV": 1.09, "least_direct_gap_at": "Γ", "band_gap_with_spin_orbit_eV": 0.99, "least_direct_gap_with_spin_orbit_eV": 1.04}, "ground_state": {"method": "r²SCAN", "program": "dft", "energy_above_hull_meV_per_atom": 0, "band_gap_eV": 0.54, "band_gap_with_spin_orbit_eV": 0.5, "magnetic_order": "none"}, "notes_on_the_results": {"notes": ["The coupling changes the ground state's gap, and its direct gaps on average, by so little that the bands are taken not to be inverted by it."]}, "run_times": {"this_property": ["HSE06 single point with band energies, 3 runs (12 atoms): from 30 s (20 k-points, bands at 4 k-points) to 56 s (81 k-points, bands at 5 k-points) on 16 vCPUs (AMD EPYC), summing to 2.0 min.", "HSE06+SOC single point (12 atoms, 48 k-points): 2.8 min on 32 vCPUs (AMD EPYC).", "Together these used 2.0 vCPU-hours."]}}